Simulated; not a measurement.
{"formula": "Pt2Sn", "space_group": "I4/mmm", "property": "band gap", "method": {"name": "HSE06, without phonons or spin–orbit coupling", "program": "dft", "known_error": "In our tests HSE06 closed several narrow gaps, of up to 0.3 eV, and an optical one of 0.75 eV. A zero can also be false where the real crystal has a lower symmetry."}, "structure": {"cell": {"a": 3.961, "c": 7.372}, "sites": [["Pt", "4d", 0, 0.5, 0.25], ["Sn", "2a", 0, 0, 0]], "relaxed_in": "r²SCAN", "starting_structure": "a calculated one from the Alexandria database"}, "values": {"band_gap_eV": 0.0, "band_gap_with_spin_orbit_eV": null}, "ground_state": {"method": "r²SCAN", "program": "dft", "energy_above_hull_meV_per_atom": 58, "band_gap_eV": 0.0, "band_gap_with_spin_orbit_eV": 0.0, "magnetic_order": "none"}, "notes_on_the_results": {"notes": ["HSE06 with spin–orbit coupling wasn't run, since so plain a metal would have no gap with it either."]}, "run_times": {"this_property": ["HSE06 single point with band energies (3 atoms, 245 k-points, bands at 8 k-points): 9 s on 16 vCPUs (Intel Xeon)."]}}